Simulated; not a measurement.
{"formula": "Sc3AsS", "space_group": "Pnma", "property": "Bader charges", "method": {"name": "r²SCAN, with Bader's analysis of the density", "program": "our DFT code", "known_error": "In our tests on over 100 crystals, our DFT code's and VASP's mean charges of an element differed by 0.01 e in the median, and by about 0.3 e at most, in perchlorates, where our DFT code's match a calculation with all the electrons."}, "notes": ["Sites are numbered by element in the order of the structure's list, and are given only where an element's atoms differ by 0.05 e or more.", "A Bader charge is not an oxidation state: in a salt it's usually smaller, and in an alloy it also counts how the atoms share the space.", "Our own script averages the atoms' charges, and gives any maximum of the density on a bond between two like atoms of a non-metal or metalloid to those atoms.", "Electrons between the atoms, as in an electride, count as an atom's unless the density has a maximum there."], "caution": "The crystal's structure or ground state is in some doubt; see the notes after the results.", "structure": {"cell": {"a": 7.128, "b": 3.784, "c": 14.22}, "sites": [["Sc", "4c", -0.0023, 0.25, 0.0992], ["Sc", "4c", 0.1406, 0.25, 0.5639], ["Sc", "4c", 0.3399, 0.25, 0.7766], ["As", "4c", 0.3796, 0.25, 0.2047], ["S", "4c", 0.2526, 0.25, 0.9526]], "relaxed_in": "r²SCAN", "starting_structure": "a calculated one from the Alexandria database"}, "values": {"mean_charges_e": {"Sc": 1.27, "As": -2.02, "S": -1.79}, "charges_of_unlike_sites_e": {"Sc1": 1.32, "Sc2": 1.07, "Sc3": 1.42}, "mean_basin_volumes_Å3": {"Sc": 13.4, "As": 29.5, "S": 26.0}}, "ground_state": {"method": "r²SCAN", "program": "our DFT code", "energy_above_hull_meV_per_atom": 31, "magnetic_order": "antiferromagnetic", "kind_of_order_is_decided_in_this_method": false}, "notes_on_the_results": {"notes": ["The remaining notes are on the crystal's structure and ground state.", "The magnetic order is undecided, since the lowest states are too close to rank with confidence. DFT often gives a metal weak moments that the real one lacks, so this one's may not be real."]}, "run_times": {"this_property": ["Our DFT code, r²SCAN single point with Bader charges (20 atoms, 252 k-points, spin-polarised): 1.8 min on 16 vCPUs (AMD EPYC)."]}}